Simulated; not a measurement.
{"formula": "VNiRhPt", "space_group": "I-4m2", "property": "magnetocrystalline anisotropy and orbital moments", "method": {"name": "r²SCAN with spin–orbit coupling, in the projected form, by second variation, summed by tetrahedra", "program": "dft", "known_error": "On 20 ferromagnetic metals in our tests, given their measured structures and orders, it had the measured easy direction for 16 and the anisotropy constant within a factor of two for 10, but another order can reverse its sign. r²SCAN has no unique form for spins that can tilt. On 60 random magnets with small cells, in the DFT code but with smearing, older PAW data and coarser k-meshes, the spin–orbit part in its multicollinear form, which we trust less, differed from the projected form's by a median of 21%, and had the other sign for 6. In the projected form, second variation came within 10% of self-consistent runs for 56 of the 58 of those that had both."}, "notes": ["With so heavy an element, second variation can be a third off a self-consistent result.", "The anisotropy is for 0 K, and includes the dipolar energy. We haven't tested the orbital moments against measurements."], "caution": "The crystal's structure or ground state is in some doubt; see the notes after the results.", "values": {"anisotropy_constant_MJ_per_m3": 0.29, "anisotropy_energy_meV_per_magnetic_atom": 0.048, "easy_axis": "[1 −1 0]", "hard_axis": "c", "direction_is_clear_of_the_k_point_error": true, "orbital_moments_μB": {"spins along [1 −1 0]": {"V": 0.007, "Ni": 0.031}, "spins along [110]": {"V": -0.005, "Ni": 0.033}}}, "structure": {"cell": {"a": 3.808, "c": 7.228}, "sites": [["V", "2a", 0, 0, 0], ["Ni", "2b", 0, 0, 0.5], ["Rh", "2c", 0, 0.5, 0.25], ["Pt", "2d", 0, 0.5, 0.75]], "relaxed_in": "r²SCAN", "starting_structure": "a calculated one from the Alexandria database"}, "ground_state": {"method": "r²SCAN", "program": "dft", "energy_above_hull_meV_per_atom": 5, "magnetic_order": "antiferromagnetic"}, "notes_on_the_results": {"notes": ["In the calculated order, spins are opposed in half of the Ni–V pairs at 2.69 Å and in none at 3.61 Å. The real crystal's pattern can be another.", "Spin–orbit coupling is added to the collinear state by second variation. In r²SCAN the spin moments within atomic spheres are V ±0.57, Ni ±0.53 μB. The magnetic atoms are taken to be those of V and Ni.", "The easiest direction is [1 −1 0]. Spins along [110] cost 0.048 meV per magnetic atom more, and along c, the hardest, 0.157. The barrier between the first two is K = 0.294 MJ/m³, to within about 0.143 from the k-points and how they are summed. The order has less symmetry than the crystal, and this is for the domain whose spins are reversed by the shortest step along [1 −1 1] and kept by that along [111].", "In meV per magnetic atom, the energy along [110] less that along [1 −1 0] is made of +0.100 from spin–orbit coupling in second variation with smearing, −0.047 from removing the smearing and −0.005 from the dipolar fields between the atoms (without a sample's shape). Half the change in each element's spin–orbit energy is V −0.005, Ni +0.058, Rh −0.036, Pt +0.085. That splits what two elements cause together equally between them, and would add up to the first part if second order were exact.", "Orbital moments are means over a site's atoms, projected on orthogonalised (Löwdin) atomic orbitals, in second variation, and positive where parallel to the atom's spin.", "The dipolar part is summed over the spin density of the run without spin–orbit coupling. It leaves out each atom's field on itself, taking an atom to be all the points that lie nearest to it.", "In its projected form, r²SCAN sees the spin density only along the direction that is being tested, so a tilt of the spins away from that direction has no exchange field.", "The finest k-mesh has 10,368 points. The directions' energies are summed on it by tetrahedra, which have no smearing but converge more slowly with the k-mesh. The density, the spin and orbital moments and the elements' shares have a Gaussian smearing of 0.1 eV. The PAW data and the cutoff, of 627 eV, are the defaults of the DFT code.", "The remaining notes are on the crystal's structure and ground state.", "DFT often gives a metal weak moments that the real one lacks, so this one's may not be real."]}, "run_times": {"this_property": ["r²SCAN single point (8 atoms, 384 k-points, spin-polarised): 79 s on 4 vCPUs (Intel Xeon).", "NumPy and SciPy, dipolar sum over the spin density: 6 s on 4 vCPUs (Intel Xeon).", "r²SCAN single point with force-theorem magnetic anisotropy, continued from the converged state, 2 runs (8 atoms, 384 k-points, spin-polarised): 8.9 min (3,072-point k-mesh for the non-self-consistent bands) and 21 min (10,368-point k-mesh for the non-self-consistent bands) on 4 vCPUs (Intel Xeon).", "Together these used 2.1 vCPU-hours."]}}